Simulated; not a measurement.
{"formula": "ScCoNiB2", "space_group": "I-4m2", "property": "relaxed structure and formation energy", "method": {"name": "r²SCAN", "program": "dft", "known_error": "On alloys and other crystals with few anions or none in our tests, it missed measured formation enthalpies by 0.05 eV per atom and volumes by 1.5% on average. Its competing phases and elements may have used any of our builds. Put on one zero, their energies agreed within 0.13 meV per atom in nine of ten, but about one magnetic run in fifty ended in another state."}, "notes": ["A learned potential took the relaxation's first steps, and DFT finished it. No distortion of lower symmetry was looked for, except any that an order of spins or orbitals brings, so the crystal may be unstable against one.", "The hull is built from a list of measured and predicted phases of these elements, in the same method. Most of those were relaxed by a learned potential and then loosely by DFT, which in a few left the potential's cell as it was.", "In our tests the cohesive energies of 22 transition metals missed by 0.4 eV per atom on average, and a compound carries its elements' errors in proportion.", "The states at the Fermi level are averaged over about 0.1 eV.", "Our list of phases has no other structure of this formula, so none was compared.", "r²SCAN puts the magnetic metals Cr, Fe and Co too low in energy beside many of their compounds, so one that has been made can seem unstable, most of all where that element is among its competing phases. In our tests, the formation energies of CoSb, Co₂P, Zr₂Co, HfCo₂, FeGe, FeSi and Cr₃Si lay about 0.1 to 0.2 eV per atom above measured ones, but those of Pt's alloys with Cr or Fe (CrPt₃, FePt, FePt₃ and Fe₃Pt) lay about as far below."], "values": {"formation_energy_eV_per_atom": -0.597, "energy_above_hull_meV_per_atom": 0, "cohesive_energy_eV_per_atom": 5.75, "band_gap_eV": 0.0, "states_at_fermi_level_per_eV_per_atom": 0.36, "unenhanced_sommerfeld_coefficient_mJ_per_K2_per_mol_of_atoms": 0.85, "density_g_per_cm3": 6.09, "volume_Å3_per_atom": 10.04, "magnetic_order": "none", "dimensions_of_bonding": 3, "is_polar": false, "nearest_neighbours_Å": {"B–B": 1.93, "Co–B": 2.07, "Ni–B": 2.07, "Sc–B": 2.61}, "neighbours": {"Sc": "8 B at 2.61 Å, 4 Co at 2.74 Å, 4 Ni at 2.74 Å and 4 Sc at 3.43 Å [2 more B at 3.29 Å]", "Co": "4 B at 2.07 Å, 4 Ni at 2.43 Å and 4 Sc at 2.74 Å [CoB₄ tetrahedron]", "Ni": "4 B at 2.07 Å, 4 Co at 2.43 Å and 4 Sc at 2.74 Å [NiB₄ tetrahedron]", "B": "1 B at 1.93 Å, 2 Co at 2.07 Å, 2 Ni at 2.07 Å and 4 Sc at 2.61 Å"}, "shortest_distances_of_other_pairs_Å": {"Co–Co": 3.43, "Ni–Ni": 3.43}, "lowest_mixture_of_other_formulas": [{"formula": "ScCo2B2", "space_group": "I4/mmm", "share_of_atoms": 0.5, "formation_energy_eV_per_atom": -0.562, "structure_is_by_analogy": true}, {"formula": "Sc3Ni20B6", "space_group": "Fm-3m", "share_of_atoms": 0.29, "formation_energy_eV_per_atom": -0.429, "structure_is_from": "the Materials Project"}, {"formula": "ScB2", "space_group": "P6/mmm", "share_of_atoms": 0.21, "formation_energy_eV_per_atom": -0.903, "structure_is_from": "the Materials Project"}], "energy_above_that_mixture_meV_per_atom": -2}, "structure": {"cell": {"a": 3.432, "c": 8.522}, "sites": [["Sc", "2a", 0, 0, 0], ["Co", "2c", 0, 0.5, 0.25], ["Ni", "2d", 0, 0.5, 0.75], ["B", "4e", 0, 0, 0.3865]], "relaxed_in": "r²SCAN", "before_relaxation": {"source": "a calculated one from the Alexandria database", "space_group": "I-4m2", "cell": {"a": 3.459, "c": 8.539}, "sites": [["Sc", "2a", 0, 0, 0], ["Co", "2c", 0, 0.5, 0.25], ["Ni", "2d", 0, 0.5, 0.75], ["B", "4e", 0, 0, 0.3883]]}}, "notes_on_the_results": {"notes": ["The formation energy is relative to hcp Sc (ferromagnetic in r²SCAN, unlike the real metal; the moments lower that metal by about 40 meV per Sc atom), ferromagnetic fcc Co (lower in r²SCAN than its usual form), ferromagnetic fcc Ni and α-rhombohedral B.", "No lower state came from starting with parallel or opposed spins."]}, "run_times": {"relaxation_and_ground_state": ["The learned potential PET-OMat, first guess at the structure, which DFT may not use (5 atoms): 7 s on 4 vCPUs (AMD EPYC).", "r²SCAN single point, 8 runs: from 6 s (5 atoms, 600 k-points, light settings) to 21 s (10 atoms, 300 k-points, spin-polarised, light settings) on 4 vCPUs (AMD EPYC), summing to 84 s.", "r²SCAN single point (10 atoms, 300 k-points, spin-polarised, light settings): 19 s on 16 vCPUs (Intel Xeon).", "r²SCAN relaxation (5 atoms, 864 k-points, 7 steps): 15 s on 4 vCPUs (AMD EPYC).", "r²SCAN single point with band energies (5 atoms, 864 k-points, bands at 348 k-points): 15 s on 4 vCPUs (AMD EPYC).", "Together these used 13 vCPU-minutes."]}}